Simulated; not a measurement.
{"formula": "K2Hf(BO3)2", "space_group": "R-3m", "property": "refractive index and optical absorption", "method": {"name": "r²SCAN by independent particles, moved to HSE06's gap, without excitons, local fields, phonons or spin–orbit coupling", "program": "dft", "known_error": "In our tests on 54 crystals with direct gaps over 1.2 eV, it missed the refractive index measured below the gap by 3% on average, while Abbe numbers were about a quarter too high, and absorption near the edge was often only half the measured."}, "notes": ["The remaining notes are on the crystal's structure and ground state.", "The gap in r²SCAN is typically 20 to 30% too narrow, by our tests."], "values": {"refractive_index_at_long_wavelengths": 1.7, "electronic_permittivity": 2.89, "refractive_index_at_589_nm": 1.72, "refractive_index_at_589_nm_by_polarisation": {"across c": 1.74, "along c": 1.67}, "birefringence_at_long_wavelengths": 0.071, "birefringence_at_589_nm": 0.075, "abbe_number": 58, "onset_of_direct_absorption_at_1_per_μm_eV": 7.01, "onset_above_band_gap_eV": 1.17, "onset_of_direct_absorption_at_10_per_μm_eV": 7.22, "direct_absorption_at_589_nm_per_μm": 0, "efficiency_of_an_ideal_solar_cell_0.5_μm_thick_by_direct_absorption_percent": 0.0}, "structure": {"cell": {"a": 5.273, "c": 17.444}, "sites": [["K", "6c", 0, 0, 0.2098], ["Hf", "3a", 0, 0, 0], ["B", "6c", 0, 0, 0.4034], ["O", "18h", 0.1507, 0.8493, 0.596]], "relaxed_in": "r²SCAN", "starting_structure": "a calculated one, made by putting other elements into a structure from the Materials Project or the Crystallography Open Database and relaxing it with the learned potential PET-OMat"}, "ground_state": {"method": "r²SCAN", "program": "dft", "energy_above_hull_meV_per_atom": 0, "magnetic_order": "none"}, "notes_on_the_results": {"notes": ["Every transition is moved up by 1.17 eV, which makes the least direct gap 5.84 eV, as in HSE06. That is also its band gap.", "The transition across r²SCAN's least direct gap, at Γ, is forbidden or nearly so: its Kane energy 2|p|²/m is under 0.01 eV. The first transition at that point whose mean Kane energy is 1 eV or more lies 1.38 eV higher.", "Direct absorption that is under 1 per μm, but can still matter in a thick piece, begins at the least direct gap of 5.84 eV.", "Some polarisation reaches 1 per μm at 6.99 eV, and at 7.08 eV all of them do, a spread of 0.10 eV. By axis, it is first reached at 6.99 eV across c and 7.08 eV along c.", "Up to 13 eV, the mean ε₂, smoothed by 0.1 eV, has peaks of 3.9 at 8.2 eV, 2.9 at 9.6 eV, 2.5 at 10.4 eV and 3.0 at 11.7 eV.", "The onsets share the error of HSE06's gap. In our tests on crystals other than halides to which it gave 4 to 6 eV, HSE06 missed 14 measured band gaps by 0.4 eV on average, nearly always too narrow, and 28 edges of absorption by as much, either way."]}, "run_times": {"this_property": ["HSE06 single point with band energies (11 atoms, 50 k-points, bands at 1 k-point): 7 s on 16 vCPUs (AMD EPYC).", "r²SCAN single point with independent-particle optics (11 atoms, 162 k-points, 81-point k-mesh for the optics, 80 bands, k·p interpolation between the k-points): 22 s on 4 vCPUs (AMD EPYC).", "r²SCAN single point with independent-particle optics (11 atoms, 162 k-points, 1 k-point for the optics, 26 empty bands): 11 s on 4 vCPUs (AMD EPYC).", "Together these used 4.1 vCPU-minutes."]}}